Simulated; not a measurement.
{"formula": "NiNb2Te2O10", "space_group": "P-1", "property": "band gap and magnetic moments under pressure", "method": {"name": "r²SCAN+U (U = 2.4 eV on Ni), from cells of slightly less and more volume with the shape and atoms relaxed, at 0 K", "program": "dft", "known_error": "In our tests of r²SCAN on nine mostly stiff crystals without moments, the gap's dE/d ln V was on average 1.0 eV from the measured one and its dE/dP 7 meV per GPa, though a soft crystal's error per GPa can be many times that, and those tests say nothing of a magnet's slopes."}, "notes": ["The slopes leave out spin–orbit coupling, which can change them.", "The remaining notes are on the crystal's structure and ground state.", "In our tests on oxides of divalent Mn or Ni, the gap in r²SCAN with a U was mostly too narrow, by up to 1.8 eV.", "r²SCAN+U can choose the wrong magnetic order, or give one to a crystal that really has none."], "caution": "The crystal's structure or ground state is in some doubt; see the notes after the results.", "values": {"gap_slope_with_pressure_meV_per_GPa": -27.4, "gap_slope_with_log_volume_eV": 1.85, "least_direct_gap_slope_with_log_volume_eV": 1.94, "log_moment_slope_with_log_volume": 0.01, "hydrostatic_bulk_modulus_GPa": 67.6}, "structure": {"cell": {"a": 4.976, "b": 6.581, "c": 6.621, "alpha": 83.35, "beta": 71.04, "gamma": 68.72}, "sites": [["Ni", "1a", 0, 0, 0], ["Nb", "2i", 0.3535, 0.3814, 0.8713], ["Te", "2i", 0.2761, 0.2078, 0.4044], ["O", "2i", 0.019, 0.2995, 0.0345], ["O", "2i", 0.28, 0.4006, 0.5975], ["O", "2i", 0.3072, 0.9693, 0.6722], ["O", "2i", 0.3259, 0.8681, 0.1547], ["O", "2i", 0.3967, 0.4153, 0.1794]], "relaxed_in": "r²SCAN+U (U = 2.4 eV on Ni)", "starting_structure": "a calculated one from the Open Quantum Materials Database"}, "ground_state": {"method": "r²SCAN+U", "program": "dft", "energy_above_hull_meV_per_atom": 10, "band_gap_eV": 3.17, "band_gap_with_spin_orbit_eV": 3.14, "magnetic_order": "antiferromagnetic"}, "notes_on_the_results": {"notes": ["With 2% less and more volume (steps of 0.02 in ln V), and the shape and atoms relaxed, in the same magnetic order, the pressure changes by +1.43 and −1.27 GPa, which is a bulk modulus of 67.6 GPa. Each 1% of volume changes a by 0.33%, b by 0.41% and c by 0.28%, and the angles too.", "The r²SCAN+U gap changes by −37 meV when squeezed and by +37 meV when stretched, so dE/d ln V is 1.85 eV and dE/dP is −27.4 meV per GPa.", "The least direct gap changes by −39 meV when squeezed and by +39 meV when stretched, so its dE/d ln V is 1.94 eV and its dE/dP is −28.7 meV per GPa.", "The integral of the spin density's size, which is 0.14 μB per atom, changes by −0.01% when squeezed and by +0.01% when stretched, so d ln m/d ln V is 0.01.", "The remaining notes are on the crystal's structure and ground state.", "In rougher runs, whose k-points may differ, another magnetic order lies only 1.9 meV per Ni above the one that is given, and has a gap in r²SCAN+U that is about 0.3 eV narrower."]}, "run_times": {"this_property": ["r²SCAN+U relaxation in a fixed cell, 9 runs (30 atoms, 108 k-points, spin-polarised): from 86 s (5 steps) to 3.2 min (7 steps) on 16 vCPUs, summing to 20 min.", "r²SCAN+U single point with band energies, 3 runs (30 atoms, 108 k-points, bands at 42 k-points, spin-polarised): 35 to 97 s each on 16 vCPUs, summing to 2.9 min.", "Together these used 6.2 vCPU-hours."]}}